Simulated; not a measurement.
{"formula": "TlCeMgS3", "space_group": "Pnma", "property": "orbital make-up of the electronic states", "method": {"name": "r²SCAN+rVV10, with Löwdin's projections of the states", "program": "our DFT code", "known_error": "In our tests on 61 crystals, our DFT code and VASP agreed within 0.05 eV on a centre and 1 point on a share nine times in ten, but another choice of orbitals often changes a share by 10 to 60% of itself, and typically moves a centre by 0.1 eV, or by 0.3 for an early metal's d and 0.7 for a metal's p."}, "notes": ["Our DFT code projects the states on free atoms' orbitals, made orthogonal by Löwdin's method, and our own script averages over energy, so counts and shares are approximate.", "A shell's centre is the mean energy of the middle 80% of its filled states, over all its element's atoms, and its marks are the means around their 10% and 90% points. Its count includes its share of the bonds, so a formally empty shell has one too.", "Energies are from the valence-band top, and states are counted down to −12 eV, or −17 for Tl 6s, Tl 6p, Ce 5d and S 3p. A shell may have gaps between its marks, so its centre is a mean and needn't be a level. Weight in a distant band can pull a mark far out, and the centre too.", "The shares of the highest filled and the lowest empty state are means over any states that are degenerate with them. Those within 0.3 eV can differ, since a flatter band nearby can outweigh that state.", "The rest of the states lies in shells that aren't named, such as most elements' outer s, or in no orbital, as between the atoms. Most metals' empty p shells aren't projected on, so their neighbours' counts and shares take in part of that weight.", "The d shell of Ce is wide enough to take in part of the neighbours' states, so its weight in the filled states can be too high.", "These states are calculated without spin–orbit coupling, which would split Ce 4f and Tl 6p.", "The remaining notes are on the crystal's structure and ground state.", "r²SCAN leaves the 4f electron of trivalent Ce at the Fermi level, which can make an insulator a metal. A partly filled 4f shell has several states in r²SCAN, and a calculation can end in one that is up to 0.1 eV per atom above the lowest.", "r²SCAN+rVV10 can choose the wrong magnetic order, or give one to a crystal that really has none."], "caution": "The crystal's structure or ground state is in some doubt; see the notes after the results.", "values": {"filled_shells": {"Tl 6s": {"electrons_per_atom": 1.9, "centre_eV": -5.24, "lower_mark_eV": -6.5, "upper_mark_eV": -1.8}, "Tl 6p": {"electrons_per_atom": 0.9, "centre_eV": null, "lower_mark_eV": null, "upper_mark_eV": -2.5}, "Ce 5d": {"electrons_per_atom": 1.7, "centre_eV": null, "lower_mark_eV": null, "upper_mark_eV": -2.3}, "Ce 4f": {"electrons_per_atom": 1.2, "centre_eV": -0.3, "lower_mark_eV": -2.4, "upper_mark_eV": 0.0}, "S 3p": {"electrons_per_atom": 4.9, "centre_eV": -3.1, "lower_mark_eV": -4.8, "upper_mark_eV": -1.9}}, "shares_within_0.3_eV_of_the_valence_band_top_percent": {"Ce 4f": 97, "S 3p": 1, "the rest": 1}, "shares_within_0.3_eV_of_the_conduction_band_bottom_percent": {"Ce 4f": 93, "Ce 5d": 3, "S 3p": 2, "Tl 6p": 1, "the rest": 1}, "shares_of_the_highest_filled_state_percent": {"Ce 4f": 98, "S 3p": 1}, "shares_of_the_lowest_empty_state_percent": {"Ce 4f": 90, "Ce 5d": 5, "Tl 6p": 3, "the rest": 2}, "other_spins_edge_below_the_valence_band_top_eV": 1.16, "other_spins_edge_above_the_conduction_band_bottom_eV": 0.45, "top_and_bottom_have_opposite_spins": false}, "structure": {"cell": {"a": 11.53, "b": 4.288, "c": 11.975}, "sites": [["Tl", "4c", 0.1578, 0.25, 0.0115], ["Ce", "4c", 0.012, 0.25, 0.6698], ["Mg", "4c", 0.2498, 0.25, 0.298], ["S", "4c", 0.108, 0.25, 0.4451], ["S", "4c", 0.2788, 0.25, 0.7036], ["S", "4c", 0.456, 0.25, 0.3276]], "relaxed_in": "r²SCAN+rVV10", "starting_structure": "a calculated one from the Open Quantum Materials Database"}, "ground_state": {"method": "r²SCAN+rVV10", "program": "our DFT code", "energy_above_hull_meV_per_atom": 56, "magnetic_order": "ferromagnetic", "kind_of_order_is_decided_in_this_method": false}, "notes_on_the_results": {"notes": ["Part of Tl 6p lies far down, among the s bands, which pull its lower mark down to −13.0 eV, and can pull its centre too, which comes out at −5.19 eV, so neither is given as a value.", "Part of Ce 5d lies far down, among the s bands, which pull its lower mark down to −12.8 eV, and can pull its centre too, which comes out at −4.52 eV, so neither is given as a value.", "The remaining notes are on the crystal's structure and ground state.", "The magnetic order is undecided, since the lowest states are too close to rank with confidence.", "The gap depends on the order: in r²SCAN+rVV10 and on the same k-points, another state, with opposed spins and no net moment, has a gap that is 0.08 eV wider.", "Beside the open 4f shell of trivalent Ce, the gap in r²SCAN+rVV10 usually opens at the 4f levels, and one of this size was typically a third of HSE06's in our tests."]}, "run_times": {"this_property": ["Our DFT code, r²SCAN+rVV10 single point with density of states (24 atoms, 63 k-points, 325-point k-mesh for the density of states, spin-polarised): 5.9 min on 16 vCPUs (Intel Xeon)."]}}